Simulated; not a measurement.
{"formula": "Sc6PdZn3", "space_group": "P2_1/m", "property": "electric field gradients and quadrupole couplings", "method": {"name": "r²SCAN", "program": "our DFT code", "known_error": "In our tests on 74 crystals, none a known magnet or with a U, 83 quadrupole couplings lay typically 10% from the measured ones, but small ones can be far off, and in four salts with nearly degenerate d orbitals Fe's Mössbauer splittings were mostly 1.6 to 3 times too large."}, "notes": ["The gradients are for atoms at rest. Vzz is the tensor's principal value of largest size. A coupling is the size of eQVzz/h, for the isotope's tabulated quadrupole moment Q (Stone, IAEA, INDC(NDS)-0833, 2021). A site's number counts its element's sites in the structure's order.", "The gradient at Pd is what is left of large parts that cancel. In our repeats of gradients over 0.3 × 10²¹ V/m² that passed our other checks, our DFT code's and VASP's sizes differed by over a quarter at 3 of 36 sites of Pd and 12 of 55 of Pt.", "The gradients are those of the magnetic state, whose order, uneven filling of the orbitals or slight distortion can give a site a gradient or an asymmetry that the structure's symmetry forbids. Where it makes a site's atoms differ, the largest is given. An NQR line leaves out the hyperfine field of that order, which would split it."], "caution": "Some of these results are doubtful; see the notes after them.", "structure": {"cell": {"a": 8.29, "b": 4.759, "c": 10.418, "beta": 108.45}, "sites": [["Sc", "2e", 0.0325, 0.25, 0.4107], ["Sc", "2e", 0.2542, 0.25, 0.0004], ["Sc", "2e", 0.3701, 0.25, 0.3405], ["Sc", "2e", 0.3897, 0.25, 0.6304], ["Sc", "2e", 0.661, 0.25, 0.1837], ["Sc", "2e", 0.8413, 0.25, 0.8304], ["Pd", "2e", 0.5478, 0.25, 0.903], ["Zn", "2e", 0.1012, 0.25, 0.7158], ["Zn", "2e", 0.7282, 0.25, 0.5268], ["Zn", "2e", 0.9776, 0.25, 0.1256]], "relaxed_in": "r²SCAN", "starting_structure": "a calculated one from the Alexandria database"}, "values": {"sites": {"Sc1": {"Vzz_1e21_V_per_m2": -0.72, "asymmetry": 0.65, "Vzz_axis": "at 61° to its shortest bond (to Zn)", "isotope": "45Sc", "quadrupole_coupling_size_MHz": 3.85, "highest_NQR_line_MHz": 0.79}, "Sc2": {"Vzz_1e21_V_per_m2": -0.98, "asymmetry": 0.88, "Vzz_axis": "at 67° to its shortest bond (to Zn)", "isotope": "45Sc", "quadrupole_coupling_size_MHz": 5.24, "highest_NQR_line_MHz": 1.03}, "Sc3": {"Vzz_1e21_V_per_m2": 1.43, "asymmetry": 0.82, "Vzz_axis": "along b", "isotope": "45Sc", "quadrupole_coupling_size_MHz": 7.63, "highest_NQR_line_MHz": 1.52}, "Sc4": {"Vzz_1e21_V_per_m2": -2.08, "asymmetry": 0.19, "Vzz_axis": "at 17° to its shortest bond (to Pd)", "isotope": "45Sc", "quadrupole_coupling_size_MHz": 11.1, "highest_NQR_line_MHz": 2.37}, "Sc5": {"Vzz_1e21_V_per_m2": -0.55, "asymmetry": 0.45, "Vzz_axis": "at 68° to its shortest bond (to Pd)", "isotope": "45Sc", "quadrupole_coupling_size_MHz": 2.95, "highest_NQR_line_MHz": 0.619}, "Sc6": {"Vzz_1e21_V_per_m2": -1.46, "asymmetry": 0.59, "Vzz_axis": "along its bonds to Pd and Zn", "isotope": "45Sc", "quadrupole_coupling_size_MHz": 7.78, "highest_NQR_line_MHz": 1.61}, "Pd": {"Vzz_1e21_V_per_m2": -3.07, "asymmetry": 0.94, "isotope": "105Pd", "quadrupole_coupling_size_MHz": 48.9, "highest_NQR_line_MHz": 13.1}, "Zn1": {"Vzz_1e21_V_per_m2": 3.02, "asymmetry": 0.76, "isotope": "67Zn", "quadrupole_coupling_size_MHz": 8.91, "highest_NQR_line_MHz": 2.45}, "Zn2": {"Vzz_1e21_V_per_m2": -2.88, "asymmetry": 0.2, "isotope": "67Zn", "quadrupole_coupling_size_MHz": 8.5, "highest_NQR_line_MHz": 2.53}, "Zn3": {"Vzz_1e21_V_per_m2": -1.66, "asymmetry": 0.8, "isotope": "67Zn", "quadrupole_coupling_size_MHz": 4.89, "highest_NQR_line_MHz": 1.34}}}, "ground_state": {"method": "r²SCAN", "program": "our DFT code", "energy_above_hull_meV_per_atom": 67, "magnetic_order": "ferromagnetic", "kind_of_order_is_decided_in_this_method": false}, "notes_on_the_results": {"notes": ["At Pd, Zn1, Zn2 and Zn3, a coarser mesh of k-points may change the gradient by up to a quarter, or by 0.04 × 10²¹ V/m² where it is small.", "Where the asymmetry is near 1, Vzz's sign and axis say little.", "The remaining notes are on the crystal's structure and ground state.", "The magnetic order is undecided, since the lowest states are too close to rank with confidence. DFT often gives a metal weak moments that the real one lacks, so this one's may not be real."]}, "run_times": {"this_property": ["Our DFT code, r²SCAN single point with electric field gradients, 2 runs (20 atoms, spin-polarised): 1.9 min (240 k-points) and 4.1 min (480 k-points) on 16 vCPUs (Intel Xeon)."]}}